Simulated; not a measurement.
{"formula": "WSeS", "space_group": "P-3m1", "property": "point defect", "of": {"defect": "F on S's site"}, "method": {"name": "HSE06 supercell at one k-point, with the atoms held where r²SCAN+rVV10 left them after a search in PBEsol, and corrected for its size", "program": "VASP 6.6.1, with our DFT code for the band gap and the permittivities, and pydefect 0.10.1 for the correction", "known_error": "Twenty donors' levels were 0.13 eV from measured ones on average, but the eight deeper than 0.1 eV were 0.3 off and the worst 1.2."}, "notes": ["Charges from +1 to −1 were calculated, in a supercell of 54 atoms whose images lie 9.7 Å apart. There, at one mean-value k-point, away from Γ, VASP relaxed nine defect structures with PBEsol, and then, with r²SCAN+rVV10, the best at each charge that the defect held. A relaxation stops, often at its first step in the second functional, once it is predicted to gain under 4 meV more in the first or 8 meV in the second, and that gain is counted. One that runs out of steps may have up to 50 meV left. The size correction (after Kumagai and Oba) uses a static permittivity of 5.9 to 14.1 by axis.", "Only the nearest neighbours are listed, so longer bonds may be left out."], "caution": "The crystal's structure or ground state is in some doubt; see the notes after the results.", "structure": {"cell": {"a": 3.234, "c": 12.83}, "sites": [["W", "2d", "1/3", "2/3", 0.2402], ["Se", "2d", "1/3", "2/3", 0.6274], ["S", "2d", "1/3", "2/3", 0.879]], "relaxed_in": "r²SCAN+rVV10", "starting_structure": "a calculated one from the Materials Project"}, "values": {"host_band_gap_eV": 1.39, "stable_charges": [1, 0], "transition_levels": [{"charges": "+1/0", "above_valence_band_eV": 0.6, "below_conduction_band_eV": 0.79}]}, "ground_state": {"method": "r²SCAN+rVV10", "program": "our DFT code", "energy_above_hull_meV_per_atom": 11, "magnetic_order": "none"}, "notes_on_the_results": {"notes": ["VASP then ran HSE06 on four of the defect's structures and on the perfect cell, with the atoms held. Those are the states that were stable in r²SCAN or might become so, and the hybrid hasn't tested any other charge. The valence-band top is the perfect cell's highest level, moved by r²SCAN's step from its k-point to the true top, and the gap of 1.4 eV is HSE06's by our DFT code. These values leave out spin–orbit coupling, which narrows the ground state's gap by 0.05 eV.", "As the Fermi level rises through the gap, the defect's charge goes from +1 to 0. (+1/0) lies 0.60 eV above the valence-band top and 0.79 eV below the conduction-band bottom. No negative state was found to be stable in the gap (though the crossing (0/−1) lies only 0.14 eV inside the conduction band).", "Counting from the valence-band top, the study from r²SCAN+rVV10's energies, in the same gap, has (+1/0) at 0.63 eV; (0/−1) at 1.38 eV.", "At a charge of +1, it has 3 W at 2.24 Å, where S had 3 W at 2.41 Å, and lies 0.3 Å off the site. At a charge of 0, with one unpaired electron and 77% of the atoms' spin on one W, it has 2 W at 2.15 Å, where S had 3 W at 2.41 Å (of which 1 W is now 2.79 Å away), and lies 0.4 Å off the site.", "The remaining notes are on the crystal's structure and ground state.", "Only estimates put some other structures of this formula higher, so one may still be lower. They rest on stored DFT results in VASP's r²SCAN+rVV10, shifted by a fit to the scale of our DFT code's r²SCAN+rVV10. Only the shift depends on structures that a learned potential relaxed.", "At its size, the gap in r²SCAN+rVV10 is typically 20 to 40% too narrow, by our tests, and can be under half the real one."]}, "run_times": {"this_property": ["Our DFT code, r²SCAN single point, 2 runs (6 atoms): 6 s (98 k-points) and 8 s (432 k-points) on 4 vCPUs (AMD EPYC).", "Our DFT code, r²SCAN single point with band energies, 4 runs (6 atoms): from 5 s (225 k-points, bands at 4 k-points) to 11 s (98 k-points, bands at 96 k-points) on 4 vCPUs (AMD EPYC), summing to 30 s.", "Our DFT code, HSE06 single point with band energies (6 atoms, 225 k-points, bands at 4 k-points): 71 s on 16 vCPUs (Intel Xeon).", "Our DFT code, r²SCAN DFPT Γ-point phonons, permittivity and Born charges with their ground state (6 atoms, 225 k-points, further k-points of its own for the field's response): 32 s on 4 vCPUs (AMD EPYC 9R45).", "pydefect, finite-size charge corrections, 16 runs: 2 to 4 s each on 4 vCPUs, summing to 42 s.", "Its runs, timed or not, include those on the perfect crystal, and the semilocal search for the defect's structures."]}}